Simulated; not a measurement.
{"formula": "Rb4PbNp3O12", "space_group": "Im-3m", "property": "orbital make-up of the electronic states", "method": {"name": "r²SCAN+U (U = 1 eV on Np), with Löwdin's projections of the states", "program": "dft", "known_error": "We haven't tested it with a U on an f shell, and without a U another choice of orbitals often changes a share by 10 to 60% of itself, and typically moves a centre by 0.1 eV, or by 0.3 for an early metal's d and 0.7 for a metal's p."}, "notes": ["The DFT code projects the states on free atoms' orbitals, made orthogonal by Löwdin's method, and our own script averages over energy, so counts and shares are approximate.", "A shell's centre is the mean energy of the middle 80% of its filled states, over all its element's atoms, and its marks are the means around their 10% and 90% points. Its count includes its share of the bonds, so a formally empty shell has one too.", "What a shell has below the lowest energy that is counted, as in the 2s bands of N, O and F, is left out, so its count can be short.", "Energies are from the valence-band top, and states are counted down to −12 eV, or −17 for Rb 4p and Pb 6s. A shell may have gaps between its marks, so its centre is a mean and needn't be a level. Weight in a distant band can pull a mark far out, and the centre too.", "The U lowers the filled states of the shell that it acts on and raises the empty ones, so these figures depend on its size.", "In reality the 5f states of Np are much changed by spin–orbit coupling and by correlation, which are left out, so their figures are only a rough guide.", "The shares of the highest filled and the lowest empty state are means over any states that are degenerate with them. Those within 0.3 eV can differ, since a flatter band nearby can outweigh that state.", "The rest of the states lies in shells that aren't named, such as most elements' outer s, or in no orbital, as between the atoms. Most metals' empty p shells aren't projected on, so their neighbours' counts and shares take in part of that weight.", "The d shell of Np is wide enough to take in part of the neighbours' states, so its weight in the filled states can be too high.", "These states are calculated without spin–orbit coupling, which would split Pb 6p and Rb 4p.", "The remaining notes are on the crystal's structure and ground state.", "The ground state's moments on neptunium are the spins alone, without the orbital moments that spin–orbit coupling brings. The real moments on neptunium, and their order, may be quite different, or they may vanish.", "With spin–orbit coupling a gap in r²SCAN+U is usually too narrow, so it needn't be nearer the real one than the gap without.", "r²SCAN+U can choose the wrong magnetic order, or give one to a crystal that really has none."], "caution": "The crystal's structure or ground state is in some doubt; see the notes after the results.", "structure": {"cell": {"a": 8.726}, "sites": [["Rb", "8c", 0.25, 0.25, 0.25], ["Pb", "2a", 0, 0, 0], ["Np", "6b", 0, 0.5, 0.5], ["O", "12d", 0.25, 0, 0.5], ["O", "12e", 0.2813, 0, 0]], "relaxed_in": "r²SCAN+U (U = 1 eV on Np)", "starting_structure": "a calculated one from the Alexandria database"}, "values": {"filled_shells": {"Rb 4p": {"electrons_per_atom": 5.9, "centre_eV": -9.26, "lower_mark_eV": -9.4, "upper_mark_eV": -9.0}, "Pb 6s": {"electrons_per_atom": 1.8, "centre_eV": -5.48, "lower_mark_eV": -8.2, "upper_mark_eV": -0.4}, "Pb 6p": {"electrons_per_atom": 0.9, "centre_eV": -3.64, "lower_mark_eV": -5.8, "upper_mark_eV": -1.7}, "Np 6d": {"electrons_per_atom": 1.7, "centre_eV": -3.25, "lower_mark_eV": -5.3, "upper_mark_eV": -2.0}, "Np 5f": {"electrons_per_atom": 3.6, "centre_eV": -1.63, "lower_mark_eV": -3.0, "upper_mark_eV": -0.5}, "O 2p": {"electrons_per_atom": 4.6, "centre_eV": -2.26, "lower_mark_eV": -3.8, "upper_mark_eV": -0.7}}, "shares_within_0.3_eV_of_the_valence_band_top_percent": {"O 2p": 43, "Np 5f": 31, "Pb 6s": 15, "Np 6d": 2, "the rest": 9}, "shares_within_0.3_eV_of_the_conduction_band_bottom_percent": {"Np 5f": 90, "O 2p": 7, "Np 6d": 1, "the rest": 2}, "shares_of_the_highest_filled_state_percent": {"Np 5f": 42, "O 2p": 32, "Pb 6s": 15, "Np 6d": 3, "the rest": 7}, "shares_of_the_lowest_empty_state_percent": {"Np 5f": 96, "O 2p": 2, "the rest": 2}}, "ground_state": {"method": "r²SCAN+U", "program": "dft", "energy_above_hull_meV_per_atom": 0, "magnetic_order": "antiferromagnetic"}, "notes_on_the_results": {"notes": ["The highest energy at which Rb 4p holds most of the states is −9.09 eV, and the next band begins 1.45 eV above that.", "The remaining notes are on the crystal's structure and ground state.", "The electrons with a U may settle in several states, and this is the lowest that a search found in this cell.", "The ground state's band edges weren't searched for again with spin–orbit coupling, so its gap with that may be too wide."]}, "run_times": {"this_property": ["r²SCAN+U single point with density of states (40 atoms, 3×3×3 k-mesh, 7×7×7 k-mesh for the density of states, spin-polarised): 51 s on 16 vCPUs (AMD EPYC)."]}}